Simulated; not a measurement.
{"fragment": "CO", "formula": "CO", "covered_by": "O*, 12 in the cell, or 12.3 a nm²", "face": "CsCl-type RuSi(110)", "about": "Part of a network of reactions for the thermal atomic layer deposition of RuSi on itself. The slab was cut from the crystal at rev-vdW-DF2's lattice (a = 2.931 Å), and is 6.3 Å thick, with its lowest 50% of atoms held and Ru and Si outermost. In rev-vdW-DF2 it had the lowest surface energy of 8 endings of 5 low-index faces that aren't polar, each in its smallest cell, at chemical potentials midway between those of the film's equilibria with its two neighbouring solids. In rev-vdW-DF2's tests of this slab with Cl, CO and an adatom, a finer k-mesh than the energies' moved an energy of adsorption by up to 0.03 eV (1.5%), a wider cell (where the site was the same) by 0.02 eV (1.1%), and more held layers by 0.04 eV (2.2%), where the percentages are of those energies' mean size. The film is taken to be this form of the crystal, though it may grow in another, or be amorphous.", "method": "Plane-wave PAW DFT in our DFT code. rev-vdW-DF2 made the structures and vibrations, from starts that learned potentials proposed, and r²SCAN+rVV10, optB88-vdW and RPBE are single points on those structures. optB88-vdW is close kin to rev-vdW-DF2, so their agreement shows little. RPBE has no dispersion, so it binds large fragments too weakly, to the slab and to each other. A star marks what is adsorbed. Energies are electronic, with no zero-point energy unless they say so. PET-MAD ran with D3 dispersion. The slab is Ru32Si32, with its lowest 32 atoms held, in a cell of 0.97 nm² by 22.5 Å, with a dipole correction. Its k-mesh is 2×2 shifted for structures and 3×3 for energies, which are extrapolated from a Gaussian smearing of 0.2 eV. Each energy had a search for lower electronic states. rev-vdW-DF2's also tested for a magnet, and the other methods have spin only where it found one. In a bond or a structure the slab's atoms are marked (s) and the layer's (l), and z is from the slab's highest atom under the layer alone. Atoms count as bonded within 1.22 times the sum of their covalent radii plus 0.1 Å, and hollows of different stacking aren't told apart. Wavenumbers are with the slab held still, so by the reduced mass the stretch of a bond to one of its atoms is too low, by up to about half where that atom is much the lighter. The layer is held still too, so the stretch of a heavy atom's bond to one of its light atoms can be several times too low. The layer's copies are spectators, and whatever the equation names is added to them. Every structure has that same count, which stay whole on the slab but are arranged anew, and its energy is taken against the layer alone, as its own search arranged it, which needn't be the lowest way. What is added can squeeze the spectators into the rest of a small cell, which can cost more than on a wide face at this coverage. Only a metal atom that is added, bare or in a complex, may bond to spectators, and not if one of its ligands is their like. Any other bond to one counts as another species, and so as another step. Whether such a layer would form, or last at a process's temperature, isn't tested here.", "the_layer_alone_in_rev-vdW-DF2": {"copies_by_their_bonds": {"O to 2 Si": 6, "O to 2 Ru and 1 Si": 4, "O to 1 Ru and 2 Si": 2}, "it_rebuilds_the_face": "It moves atoms of the slab by up to about 1.5 Å."}, "known_errors": ["Against 9 binding energies of H, O and small molecules on Ru, Rh and Ir, derived from measurements, the mean absolute error was 0.33 eV (29% of the mean size) in rev-vdW-DF2, 0.49 (43%) in r²SCAN+rVV10, 0.33 (29%) in optB88-vdW and 0.29 (25%) in RPBE. In rev-vdW-DF2, all of them were too strong. RPBE's error is mostly that of NH₃ and two alkanes, which it binds too weakly or not at all. In rev-vdW-DF2, 7 differences between them of over 0.2 eV (0.61 on average) were 25% off, and 100% had the right sign. So rev-vdW-DF2 missed our pass mark (0.2 eV and 25%, with differences under 50% off and 85% right in sign). Trends between faces are barely tested. No measured case had a halogen, a precursor or a large ligand, or was on Mo or a compound.", "That check is of clean faces. Among spectators only two values were checked, water's binding among O on Ru and CO's barrier to burning among O on Rh (with 0.44 of a layer, against the measured 0.5), and the mean absolute error was 0.18 eV (20% of the mean size) in rev-vdW-DF2, 0.33 (37%) in r²SCAN+rVV10, 0.18 (21%) in optB88-vdW and 0.27 (30%) in RPBE. These are too few for a pass.", "A lower arrangement may exist. A fragment that is no step's reactant has seldom had such a start.", "Of 161 random states and tops on covered faces, a search twice as long from another seed found one lower by over 0.1 eV for 29 (18%), by 1.12 eV at most, and only a higher one for 25. It found one for 1 of the 2 that had none.", "In 14 random cases with no spin in the narrower cells, VASP's r²SCAN+rVV10 gave the saddles' heights over their two ends within 0.008 eV of this program's on average (1.0% of their mean size), and 0.04 eV at worst."], "search": "The learned potential PET-MAD relaxed 120 starts, and then 96 changes to the lowest. Some were set aside, as it bonded to a spectator (9 starts); one of the slab's atoms left its site (1 start). Another learned potential relaxed the lowest again. DFT relaxed 1 of the proposed structures.", "reaction": "CO(g) → CO*", "its_energy_eV": {"covered": {"rev-vdW-DF2": -0.91, "r²SCAN+rVV10": -0.95, "optB88-vdW": -0.93, "RPBE": -0.62, "range": "0.33 eV, 39% of their mean size (0.04 eV without RPBE)", "signs": "agree"}, "clean": {"rev-vdW-DF2": -1.77, "r²SCAN+rVV10": -1.87, "optB88-vdW": -1.72, "RPBE": -1.4}}, "rise_from_the_clean_face_eV": {"rev-vdW-DF2": 0.86, "r²SCAN+rVV10": 0.92, "optB88-vdW": 0.78, "RPBE": 0.77, "range": "0.15 eV, 18% of their mean size (0.14 eV without RPBE)", "signs": "agree"}, "in_rev-vdW-DF2": {"bonded": "C to 1 Ru", "bonded_on_the_clean_face": "C to 1 Ru", "bonds_to_the_slab_Å": {"C1–Ru(s)": [1.88]}, "own_bonds_Å": {"C1–O2": 1.16}, "bader_charge_e": -0.21, "bader_charges_e": {"C1": 0.89, "O2": -1.09}, "work_function_eV": {"the_layer_alone": 5.44, "with_it": 5.72}, "wavenumbers_cm-1": "74 100 435 458 467 1979", "to_the_nearest_spectators_Å": ["C1–O(l) 2.91", "C1–O(l) 3.34", "C1–O(l) 3.93"], "structure_Å": "C1 0.00 0.00 0.76; O2 0.44 -0.26 1.79; Ru(s) -0.68 0.42 -0.94; O(l) -2.35 1.60 1.35; O(l) -0.96 -3.10 -0.06; O(l) -0.64 3.84 1.31"}, "notes_on_the_results": {"doubts": ["CO*, with the layer, moves an atom of the slab by about 2.1 Å, so it doesn't simply lie on the face as that was cut."]}, "run_times": ["a search for a fragment's layers with the learned potential PET-MAD (84 atoms): 2,364 s on 16 vCPUs (AMD EPYC).", "anneals by molecular dynamics, and relaxations with a learned potential, and not DFT (76 atoms): 105 s on one shared H100.", "relaxations with a learned potential, and not DFT, 2 runs (76 to 78 atoms): 1 to 3 s each on one shared H100.", "rev-vdW-DF2 relaxation of a slab in our DFT code, 5 runs (76 to 78 atoms): 84 to 119 s each on 16 vCPUs (AMD EPYC, Intel Xeon).", "rev-vdW-DF2 single point on a slab in our DFT code, with a search for lower electronic states, 5 runs (76 to 78 atoms): 20 to 358 s each on 16 vCPUs (AMD EPYC, Intel Xeon).", "a search for a fragment's poses with the learned potential PET-MAD (66 atoms): 169 s on 16 vCPUs (AMD EPYC).", "a search for a fragment's poses among spectators with the learned potential PET-MAD (78 atoms): 994 s on 16 vCPUs (Intel Xeon).", "r²SCAN+rVV10 single point on a slab in our DFT code, with a search for lower electronic states, 3 runs (76 to 78 atoms): 122 to 250 s each on 16 vCPUs (AMD EPYC, Intel Xeon).", "optB88-vdW single point on a slab in our DFT code, with a search for lower electronic states, 3 runs (76 to 78 atoms): 26 to 51 s each on 16 vCPUs (AMD EPYC).", "RPBE single point on a slab in our DFT code, with a search for lower electronic states, 3 runs (76 to 78 atoms): 30 to 90 s each on 16 vCPUs (AMD EPYC, Intel Xeon).", "rev-vdW-DF2 force constants of an adsorbate by finite differences in our DFT code (78 atoms): 131 s on 16 vCPUs (AMD EPYC)."]}